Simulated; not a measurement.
{"formula": "LaAu4Sn6", "space_group": "I-42m", "property": "optical response and colour of a metal", "method": {"name": "r²SCAN", "program": "dft", "known_error": "In our tests on 21 metals, its reflectance near 633 nm missed the measured one by 4 percentage points in the median, but by 19 to 28 in copper, TiN and AuAl₂, and in an earlier test by 38 in VN."}, "notes": ["The spectrum is that of independent particles, without local fields or spin–orbit coupling. The free electrons' damping isn't calculated, but taken as 0.1 eV. The transitions between bands are smeared by 0.1 eV, and their lifetimes, which would smooth peaks and dips, are left out.", "A reflectance is a flat surface's at normal incidence, and the colour is that of its mirror reflection in daylight. They and ε are means over polarisations. The film is free-standing and has that mean ε, and the sunlight is AM1.5G. The sphere is far smaller than the wavelength, and a value for a range is a mean over photon energy.", "r²SCAN puts the filled d bands of Au too high, so any transitions from them begin too low, in a true metal by some tenths of an eV. r²SCAN misplaces the f levels of La, so the transitions from or to them are unreliable.", "The lowest plasmon is taken as the first energy at which ε₁ rises through zero with an ε₂ under 2, or under 5 if that zero is sharp. The strongest peak of energy loss can lie far higher. Over 8 eV ε₁ often grazes zero, so the plasmon can be many eV wide, and another zero could have counted. Its energy hasn't been tested against measurement.", "The remaining notes are on the crystal's structure and ground state.", "r²SCAN puts grey tin, the reference for Sn, about 0.1 eV per atom too far below white tin, the metal (against the real difference in Mehl et al., arXiv:2010.07168). So a metal's formation energy can be about 0.1 eV too high for each Sn atom, as our fit to measured intermetallics also finds, with a wide scatter. That changes its energy above the hull only where elemental Sn is a competing phase."], "structure": {"cell": {"a": 7.586, "c": 9.855}, "sites": [["La", "2a", 0, 0, 0], ["Au", "8i", 0.2248, 0.2248, 0.3971], ["Sn", "4c", 0, 0.5, 0], ["Sn", "8i", 0.1417, 0.1417, 0.6668]], "relaxed_in": "r²SCAN", "starting_structure": "a calculated one from the Alexandria database"}, "values": {"unscreened_plasma_energy_of_free_electrons_eV": 2.73, "least_unscreened_plasma_energy_over_polarisations_eV": 2.65, "polarisation_of_plasmon_and_onset": "none, as they are those of the mean ε", "lowest_plasmon_eV": 11.59, "interband_onset_eV": null, "reflectance_percent": {"450 nm": 65, "550 nm": 65, "633 nm": 66, "650 nm": 66}, "permittivity_at_633_nm": {"ε1": -9.1, "ε2": 29}, "interband_ε2": {"0.5 eV": 78, "0.75 eV": 77, "1 eV": 62, "1.25 eV": 53, "1.5 eV": 39, "2 eV": 28, "3 eV": 14, "5 eV": 4.2}, "plasmonic_quality_−ε1/ε2_at_633_nm": 0.32, "colour_CIELAB": {"L*": 84, "a*": 0, "b*": 0, "C*": 0}, "sunlight_absorbed_by_an_opaque_piece_percent": 33, "daylight_through_a_10_nm_film_percent": 15, "width_of_hyperbolic_range_eV": 0.0, "absorption_of_a_small_sphere_in_water_um2_per_um3": {"400 to 700 nm": 11, "700 to 1350 nm": 3.2}, "mean_interband_ε2_from_800_to_2500_nm": 62}, "ground_state": {"method": "r²SCAN", "program": "dft", "energy_above_hull_meV_per_atom": 85, "magnetic_order": "none"}, "notes_on_the_results": {"notes": ["The free electrons' plasma energy is 2.73 eV (2.8 across c and 2.7 along c). The mean ε₁ first rises through zero at 0.25 eV, but with an ε₂ of 114 that is too damped to count as a plasmon. The lowest zero that is sharp, or has little loss, is the plasmon at 11.59 eV.", "The mean ε₂ of the transitions between bands is already over 1 at 0.3 eV, the lowest energy that is looked at, so no onset is given. A clear window, in which it stays under 1 just above the plasmon, is looked for only where the plasmon lies under 5 eV.", "At 633 nm, depending on the polarisation, it reflects 66% across c and 64% along c, a contrast of 3 points by the unrounded values.", "The absorption of a small sphere of it in water has no strong, clear peak between 0.5 and 5 eV, but rises to 127 μm² per μm³ by 5 eV. The sphere's plasmon needs ε₁ near −3.5 and a small ε₂.", "From 1.59 eV to 1.69 eV, ε₁ is negative for one polarisation and positive for another, and that is the widest of several such stretches. But to count as hyperbolic it has to be larger in size than ε₂ in both, and no such range is 0.05 eV wide. Within that stretch it comes nearest at 1.64 eV, where ε is −8.8 + 38i across c and 0.60 + 34i along c."]}, "run_times": {"this_property": ["r²SCAN single point with independent-particle optics (11 atoms, 192 k-points, 48-point k-mesh for the optics, 178 bands, k·p interpolation between the k-points): 2.6 min on 4 vCPUs (Intel Xeon)."]}}